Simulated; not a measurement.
{"formula": "CdZnTe2", "space_group": "P-4m2", "property": "point defect", "of": {"defect": "Li on Zn's site"}, "method": {"name": "HSE06 supercell at one k-point, with the atoms held where r²SCAN+rVV10 left them after a search in PBEsol, and corrected for its size", "program": "VASP 6.6.1, with our DFT code for the band gap and the permittivities, and pydefect 0.10.1 for the correction", "known_error": "Only two deep acceptors' levels were checked, which were 0.06 and 0.13 eV deeper than measured."}, "notes": ["Charges from +1 to −1 were calculated, in a supercell of 48 atoms whose images lie 11.8 Å apart. There, at one mean-value k-point, away from Γ, VASP relaxed six defect structures with PBEsol, and then, with r²SCAN+rVV10, the best at each charge that the defect held. A relaxation stops, often at its first step in the second functional, once it is predicted to gain under 4 meV more in the first or 8 meV in the second, and that gain is counted. One that runs out of steps may have up to 50 meV left. The size correction (after Kumagai and Oba) uses a static permittivity of 10.4 to 10.6 by axis.", "Only the nearest neighbours are listed, so longer bonds may be left out.", "A shallow level's depth isn't the hybrid's own, since the model takes its mass and permittivity from the study in r²SCAN.", "The remaining notes are on the crystal's structure and ground state.", "The gap in r²SCAN+rVV10 is typically 20 to 30% too narrow, by our tests.", "With spin–orbit coupling a gap in r²SCAN+rVV10 is usually too narrow, so it needn't be nearer the real one than the gap without."], "structure": {"cell": {"a": 4.436, "c": 6.346}, "sites": [["Cd", "1a", 0, 0, 0], ["Zn", "1c", 0.5, 0.5, 0.5], ["Te", "2g", 0, 0.5, 0.2705]], "relaxed_in": "r²SCAN+rVV10", "starting_structure": "an ordered model of a disordered alloy, made by putting other elements into a structure from the Materials Project or the Crystallography Open Database and relaxing it with the learned potential PET-OMat"}, "values": {"host_band_gap_eV": 1.82, "stable_charges": [0, -1], "transition_levels": [{"charges": "0/-1", "above_valence_band_eV": 0.06, "below_conduction_band_eV": 1.76, "kind": "shallow acceptor"}]}, "ground_state": {"method": "r²SCAN+rVV10", "program": "our DFT code", "energy_above_hull_meV_per_atom": 12, "magnetic_order": "none"}, "notes_on_the_results": {"notes": ["VASP then ran HSE06 on two of the defect's structures and on the perfect cell, with the atoms held. Those are the states that were stable in r²SCAN or might become so, and the hybrid hasn't tested any other charge. The valence-band top is the perfect cell's highest level, moved by r²SCAN's step from its k-point to the true top, and the gap of 1.8 eV is HSE06's by our DFT code. These values leave out spin–orbit coupling, which narrows the ground state's gap by 0.27 eV.", "As the Fermi level rises through the gap, the defect's charge goes from 0 to −1. (0/−1) is shallow: no deeper state of its hole was found, and a hydrogen-like model with a calculated band mass of 0.51 free-electron masses binds it by roughly 0.063 eV. No positive state was found to be stable in the gap.", "Counting from the valence-band top, the study from r²SCAN+rVV10's energies, in the same gap, has (0/−1) shallow, about 0.063 eV from the valence-band top by a hydrogen-like model.", "At a charge of −1, it has 4 Te at 2.70 Å, where Zn had 4 Te at 2.65 Å.", "The remaining notes are on the crystal's structure and ground state.", "Another structure of this formula, one from the Materials Project in space group I-42d, lies 8 meV per atom below the crystal."]}, "run_times": {"this_property": ["Our DFT code, r²SCAN single point, 2 runs (4 atoms): 5 s (72 k-points) and 7 s (294 k-points) on 4 vCPUs (AMD EPYC).", "Our DFT code, r²SCAN single point with band energies, 3 runs (4 atoms): from 4 s (72 k-points, bands at 13 k-points) to 10 s (72 k-points, bands at 66 k-points) on 4 vCPUs (AMD EPYC), summing to 18 s.", "Our DFT code, HSE06 single point with band energies (4 atoms, 108 k-points, bands at 2 k-points): 22 s on 16 vCPUs (Intel Xeon).", "Our DFT code, r²SCAN DFPT Γ-point phonons, permittivity and Born charges with their ground state (4 atoms, 245 k-points, 700-point k-mesh for the density and further k-points of its own for the field's response): 1.8 min on 4 vCPUs (Intel Xeon Platinum 8375C).", "pydefect, finite-size charge corrections, 8 runs: 1 to 2 s each on 4 vCPUs, summing to 14 s.", "Its runs, timed or not, include those on the perfect crystal, and the semilocal search for the defect's structures."]}}